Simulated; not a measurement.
{"formula": "LaIrPd", "space_group": "Imma", "property": "Mössbauer parameters", "of": {"nucleus": "193Ir"}, "method": {"name": "r²SCAN", "program": "dft", "known_error": "These runs use's own PAW data, which differ from the ground state's."}, "notes": ["Spin–orbit coupling is left out, which can move the gradients at and beside Ir. In our tests it moved some heavy elements' by next to nothing, and Bi's in Bi₂Se₃ by over half."], "values": {"sites": {"Ir": {"isomer_shift_mm_per_s": 0.93, "quadrupole_splitting_mm_per_s": -3.55, "Vzz_1e21_V_per_m2": -22.9, "asymmetry": 0.17, "Vzz_axis": "at 27° to its shortest bond (to Ir)"}}}, "structure": {"cell": {"a": 5.427, "b": 5.477, "c": 7.803}, "sites": [["La", "4e", 0, 0.25, 0.6281], ["Ir", "4a", 0, 0, 0], ["Pd", "4c", 0.25, 0.25, 0.25]], "relaxed_in": "r²SCAN", "starting_structure": "a calculated one from the Alexandria database"}, "ground_state": {"method": "r²SCAN", "program": "dft", "energy_above_hull_meV_per_atom": 64, "magnetic_order": "none"}, "notes_on_the_results": {"notes": ["The parameters are for atoms at rest. Velocities are for the γ ray of 73 keV. The splitting has the sign of eQVzz, for the ground level's tabulated quadrupole moment Q of +751 mb (Stone, IAEA, INDC(NDS)-0833, 2021).", "By Löwdin's projections in the DFT code, Ir's d orbitals hold 8.05 electrons, and dxy + dx²−y² − (dxz + dyz)/2 − dz² is +0.21, with z along the axis of Vzz. These counts move charge from anions to cations, so they compare only between sites with like neighbours, and to about 0.03 electron. A positive imbalance makes Vzz more positive, but uneven p orbitals, which aren't counted, often outweigh it.", "The isomer shift is against Ir metal, from the density at the nucleus by a straight line that is fitted to the measured shifts of 7 sites. So few sites make the known error itself unsure, and five of them are complex ions, which we calculated in salts of our own choice."]}, "run_times": {"this_property": ["r²SCAN single point with electric field gradients (6 atoms, 15×15×15 k-mesh): 3.1 min on 4 vCPUs (Intel Xeon).", "r²SCAN single point with electric field gradients on a coarser k-mesh as a check (6 atoms, 1,536 k-points): 64 s on 4 vCPUs (Intel Xeon).", "r²SCAN single point (6 atoms, 9×9×9 k-mesh): 21 s on 4 vCPUs (AMD EPYC).", "Together these used 18 vCPU-minutes."]}}